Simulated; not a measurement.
{"material": "amorphous La₇₉Zr₂₁ oxide", "family": "amorphous high-κ oxides", "design": {"base": "La", "second": "Zr", "second_percent": 21, "third": null, "third_percent": 0, "fourth": null, "fourth_percent": 0, "nitrogen": 0}, "nominal_atomic_percent": {"La": 30.33, "O": 61.61, "Zr": 8.06}, "method": "One cell of this glass, which learned potentials quenched from the melt and DFT then relaxed. One cell's values scatter about the glass's. Springs kept the hot anions from pairing. So fast a quench leaves more disorder than a real glass has, and the composition may really crystallise or unmix. VASP then calculated the cells in r²SCAN+rVV10 at one k-point, without spin. A learned potential proposes how the ions follow a strain or a field, and directions in which it slides are pinned. That can leave one cell's modulus a fifth too high. The moduli are Voigt's averages, an upper bound. Neighbours are counted within 1.32 times the cation's usual distance to its three nearest anions, and their means are over the cations. The mean bond length averages each kind of bond's median. The formation energy is from the elements' crystals and molecules, with no correction. The electrons' responses are plain r²SCAN's. The spectrum is of independent electrons on a finer mesh, with the empty bands raised by HSE06's shift. Tauc's line is fitted where α is 30,000 to 200,000 per cm, and no gap is given where it ends well below the cells' lowest transitions. The index is at 633 nm, from ε∞ in a finite field, with that spectrum's dispersion.", "check_against_measurements": {"summary": "Against measurements on dense films and bulk glasses of oxides and oxynitrides, this method's mean error, and its root-mean-square error in a change, were: density 1% low and 5% (45 cases); Young's modulus 18% low and 21% (29 cases); index 1% high and 3% (34 cases); dielectric constant κ 3% low and 37% (76 cases); Tauc gap 13% low and 23% (31 cases, and 1 with no value). Over amorphous materials of all sorts, they were 1% high and 2% for 50 bond lengths, and 1% high and 13% for 53 coordination numbers. No formation energy or thermal conductivity was compared.", "properties": {"density": {"bar": "met", "least_change_taken_as_resolved": "12%"}, "Young's modulus": {"bar": "missed, with an error in a change of 21% (23% among films), against a bar of 11% and 64% for predicting no change", "least_change_taken_as_resolved": "26%"}, "refractive index": {"bar": "missed, with an error in a change of 4.1% among films, against a bar of 3.5% and 19% for predicting no change", "least_change_taken_as_resolved": "7%"}, "dielectric constant κ": {"bar": "missed, with an error in a change of 37% (45% among films), against a bar of 15% and 90% for predicting no change", "least_change_taken_as_resolved": "57%"}, "Tauc gap": {"bar": "missed, with an error in a change of 23%, against a bar of 9% and 39% for predicting no change", "least_change_taken_as_resolved": "26%"}, "mean bond length": {"bar": "missed, with an error in a change of 2.7% among films, against a bar of 2% and 22% for predicting no change", "least_change_taken_as_resolved": "4%"}, "mean coordination number": {"bar": "missed, with an error in a change of 13% (15% among films), against a bar of 10% and 69% for predicting no change", "least_change_taken_as_resolved": "17%"}}}, "known_limit": "In the comparison with measurements, five of nine films with much La or Zr had a calculated κ of 1.6 to 1.8 times the measured one, though two of LaLuO₃ had a third too little. So a rise in κ that comes from adding either may not be real.", "atoms_in_the_cell": {"La": 30, "O": 61, "Zr": 8}, "density_g_per_cm3": 5.95, "youngs_modulus_gpa": 81.716, "mean_coordination": 6.368, "mean_bond_length_angstrom": 2.384, "formation_energy_ev_per_atom": -3.663, "static_dielectric_constant": 24.417, "refractive_index": 2.074, "tauc_gap_ev": 4.994, "bulk_modulus_gpa": 72.592, "shear_modulus_gpa": 31.133, "electronic_dielectric_constant": 4.162, "hse06_gap_between_levels_at_gamma_ev": 4.866, "failures": [], "structure_from_the_learned_potential": {"cubic_cell_side_angstrom": 11.783, "positions_angstrom": {"La": [[1.078, 9.934, 4.896], [9.729, 1.399, 3.847], [6.939, 5.118, 11.165], [3.971, 2.132, 7.227], [4.132, 7.845, 5.399], [6.844, 10.802, 4.559], [0.256, 4.732, 5.936], [9.923, 9.863, 2.089], [9.145, 5.193, 2.325], [0.787, 1.339, 6.006], [4.005, 1.231, 3.944], [3.362, 8.442, 10.756], [5.748, 10.702, 0.969], [6.525, 4.38, 4.913], [4.453, 1.735, 10.555], [4.3, 4.605, 2.019], [10.426, 2.433, 0.339], [1.517, 0.27, 1.276], [6.262, 9.229, 8.152], [9.684, 7.517, 4.892], [1.779, 4.412, 10.869], [0.312, 0.842, 9.455], [6.43, 7.371, 2.588], [6.949, 2.293, 1.664], [0.932, 7.606, 7.935], [9.884, 10.541, 6.842], [0.683, 7.028, 2.09], [8.409, 11.676, 10.448], [1.094, 3.438, 2.95], [3.959, 5.494, 8.067]], "O": [[8.741, 6.598, 0.174], [10.507, 7.663, 9.303], [6.682, 5.237, 1.709], [11.629, 1.652, 2.214], [4.911, 9.187, 3.022], [11.64, 2.823, 7.677], [2.335, 2.805, 5.0], [5.203, 3.571, 0.045], [4.159, 9.904, 9.0], [6.803, 9.996, 10.576], [2.522, 6.544, 9.706], [2.607, 11.182, 3.31], [2.749, 7.814, 1.079], [0.596, 9.662, 2.311], [10.093, 5.6, 7.07], [11.084, 4.914, 0.802], [7.814, 11.381, 8.167], [5.621, 9.595, 5.927], [0.599, 11.256, 7.45], [3.418, 10.488, 0.58], [5.155, 7.287, 7.456], [8.342, 3.26, 3.434], [8.941, 5.172, 9.568], [5.815, 1.211, 5.847], [10.154, 7.627, 2.6], [11.268, 2.842, 4.734], [2.27, 8.149, 3.881], [3.414, 3.521, 9.347], [5.791, 1.655, 8.65], [9.433, 9.56, 11.472], [5.885, 7.475, 0.104], [0.993, 2.208, 11.278], [9.885, 2.003, 9.812], [2.094, 5.987, 6.73], [4.971, 6.062, 3.939], [11.689, 7.631, 11.592], [2.979, 0.103, 6.24], [11.348, 8.605, 6.193], [8.921, 9.679, 4.259], [11.619, 5.565, 3.875], [11.182, 11.599, 4.92], [8.467, 0.43, 5.711], [5.357, 3.125, 3.37], [7.459, 7.443, 9.498], [11.5, 4.77, 9.783], [8.431, 2.981, 7.397], [8.469, 3.669, 0.396], [2.068, 4.99, 1.413], [2.4, 9.011, 6.72], [2.891, 2.13, 2.063], [8.996, 0.794, 1.398], [11.755, 11.216, 11.448], [2.688, 0.705, 9.006], [5.97, 0.312, 2.79], [7.914, 6.235, 4.137], [7.541, 9.253, 1.546], [6.369, 0.828, 11.591], [8.512, 8.366, 7.004], [1.376, 9.407, 9.505], [10.367, 10.717, 9.188], [5.065, 4.048, 6.64]], "Zr": [[9.96, 3.62, 8.551], [7.679, 8.365, 11.382], [11.291, 9.485, 10.537], [10.511, 6.08, 11.014], [2.632, 10.698, 7.921], [7.283, 1.321, 7.216], [9.009, 6.914, 8.277], [3.003, 9.331, 2.361]]}}, "structure_relaxed_by_dft": {"cubic_cell_side_angstrom": 11.79, "positions_angstrom": {"La": [[1.073, 9.945, 4.895], [9.743, 1.402, 3.858], [6.952, 5.123, 11.19], [3.976, 2.163, 7.213], [4.109, 7.822, 5.415], [6.841, 10.798, 4.547], [0.264, 4.751, 5.95], [9.928, 9.871, 2.074], [9.162, 5.199, 2.334], [0.799, 1.355, 6.0], [4.005, 1.219, 3.937], [3.292, 8.488, 10.745], [5.744, 10.704, 0.953], [6.54, 4.362, 4.884], [4.456, 1.736, 10.542], [4.311, 4.646, 2.023], [10.424, 2.42, 0.335], [1.491, 0.268, 1.289], [6.269, 9.218, 8.145], [9.681, 7.529, 4.907], [1.786, 4.406, 10.886], [0.322, 0.838, 9.473], [6.459, 7.379, 2.612], [6.955, 2.292, 1.666], [0.937, 7.616, 7.934], [9.885, 10.548, 6.838], [0.676, 7.043, 2.085], [8.387, 11.67, 10.412], [1.108, 3.445, 2.949], [3.975, 5.503, 8.097]], "O": [[8.771, 6.598, 0.181], [10.525, 7.668, 9.307], [6.721, 5.213, 1.754], [11.63, 1.681, 2.227], [4.917, 9.2, 2.996], [11.654, 2.808, 7.678], [2.371, 2.828, 5.026], [5.165, 3.612, 0.032], [4.155, 9.916, 8.988], [6.788, 9.972, 10.579], [2.518, 6.545, 9.72], [2.593, 11.174, 3.324], [2.774, 7.82, 1.076], [0.588, 9.666, 2.283], [10.153, 5.625, 7.095], [11.094, 4.922, 0.813], [7.801, 11.386, 8.151], [5.64, 9.56, 5.901], [0.6, 11.287, 7.448], [3.397, 10.511, 0.592], [5.133, 7.3, 7.481], [8.36, 3.253, 3.437], [8.96, 5.169, 9.576], [5.809, 1.247, 5.834], [10.14, 7.634, 2.603], [11.299, 2.859, 4.742], [2.27, 8.153, 3.871], [3.391, 3.515, 9.327], [5.789, 1.654, 8.643], [9.422, 9.559, 11.477], [5.933, 7.405, 0.151], [1.01, 2.191, 11.307], [9.895, 1.985, 9.811], [2.134, 6.007, 6.742], [4.976, 6.073, 3.939], [11.697, 7.633, 11.598], [2.995, 0.111, 6.244], [11.36, 8.619, 6.189], [8.917, 9.689, 4.254], [11.619, 5.597, 3.899], [11.197, 11.614, 4.915], [8.461, 0.436, 5.696], [5.342, 3.119, 3.351], [7.465, 7.432, 9.515], [11.511, 4.727, 9.807], [8.436, 2.989, 7.39], [8.482, 3.66, 0.393], [2.07, 5.005, 1.429], [2.391, 9.028, 6.722], [2.861, 2.114, 2.084], [9.001, 0.79, 1.456], [11.728, 11.225, 11.466], [2.693, 0.718, 9.001], [5.968, 0.306, 2.78], [7.932, 6.215, 4.182], [7.525, 9.26, 1.54], [6.382, 0.831, 11.592], [8.539, 8.388, 7.033], [1.363, 9.437, 9.502], [10.362, 10.712, 9.184], [5.148, 4.07, 6.693]], "Zr": [[9.971, 3.61, 8.555], [7.677, 8.351, 11.391], [11.275, 9.489, 10.534], [10.525, 6.074, 11.013], [2.638, 10.722, 7.914], [7.275, 1.337, 7.205], [9.015, 6.908, 8.287], [3.006, 9.335, 2.363]]}}, "run_times": ["melt and quench on the learned potential PET-MAD-S 1.6, 6 runs (99 atoms): 3,971 to 9,924 s each on 4 vCPUs (Intel Xeon).", "r²SCAN+rVV10 relaxation in VASP, 6 runs (99 atoms): 905 to 1,813 s each on 16 vCPUs (AMD EPYC, Intel Xeon).", "r²SCAN response to a field in VASP, 4 runs (99 atoms): 2,465 to 4,924 s each on 16 vCPUs (AMD EPYC, Intel Xeon).", "r²SCAN+rVV10 force constants in VASP, 4 runs (99 atoms): 1,096 to 1,319 s each on 16 vCPUs (Intel Xeon).", "r²SCAN+rVV10 elastic constants in VASP, 6 runs (99 atoms): 1,874 to 4,278 s each on 16 vCPUs (AMD EPYC, Intel Xeon).", "HSE06 levels in VASP, 4 runs (99 atoms): 408 to 672 s each on 16 vCPUs (AMD EPYC, Intel Xeon).", "r²SCAN optical spectrum in VASP, 4 runs (99 atoms): 1,427 to 2,105 s each on 16 vCPUs (AMD EPYC, Intel Xeon)."]}